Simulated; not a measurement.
{"formula": "Cs2RbMnO4", "space_group": "Imm2", "property": "relaxed structure and formation energy", "method": {"name": "r²SCAN+U (U = 1.7 eV on Mn)", "program": "dft", "known_error": "On oxides and halides with a U in our tests, it missed measured formation enthalpies by 0.03 eV per atom and volumes by 1% on average. Its competing phases and elements may have used any of our builds. Put on one zero, their energies agreed within 0.13 meV per atom in nine of ten, but about one magnetic run in fifty ended in another state."}, "notes": ["The hull is built from a list of measured and predicted phases of these elements, in the same method. Most of those were relaxed by a learned potential and then loosely by DFT, which in a few left the potential's cell as it was.", "The energies of the metals with a U, and of O₂, F₂ and Cl₂, each have a shift that is fitted to measured formation enthalpies.", "A label such as O1 counts that element's sites, in the structure's order.", "The formation energy is relative to bcc Cs, bcc Rb, Mn's fitted energy and O₂'s fitted energy.", "Our list of phases has no other structure of this formula, so none was compared.", "In our tests on oxides, the gap in r²SCAN with a U missed measured ones by 0.5 eV on average, and was about as often too wide as too narrow.", "r²SCAN+U can choose the wrong magnetic order, or give one to a crystal that really has none."], "caution": "Some of these results are doubtful; see the notes after them.", "structure": {"cell": {"a": 6.342, "b": 8.558, "c": 6.704}, "sites": [["Cs", "4d", 0, 0.242, 0], ["Rb", "2a", 0, 0, 0.5092], ["Mn", "2b", 0, 0.5, 0.4442], ["O", "4c", 0.2843, 0, 0.7945], ["O", "4d", 0, 0.3349, 0.5838]], "relaxed_in": "r²SCAN+U (U = 1.7 eV on Mn)", "before_relaxation": {"source": "a calculated one from the Open Quantum Materials Database", "space_group": "Imm2", "cell": {"a": 6.242, "b": 8.584, "c": 6.548}, "sites": [["Cs", "4d", 0, 0.2408, 0], ["Rb", "2a", 0, 0, 0.4881], ["Mn", "2b", 0, 0.5, 0.4407], ["O", "4c", 0.278, 0, 0.7851], ["O", "4d", 0, 0.3327, 0.585]]}}, "values": {"formation_energy_eV_per_atom": -1.756, "energy_above_hull_meV_per_atom": 38, "band_gap_eV": 2.32, "gap_is_direct": true, "least_direct_gap_eV": 2.32, "density_g_per_cm3": 4.29, "volume_Å3_per_atom": 22.74, "magnetic_order": "ferromagnetic", "kind_of_order_is_decided_in_this_method": false, "net_moment_μB_per_formula_unit": 2.0, "dimensions_of_bonding": 3, "is_polar": true, "nearest_neighbours_Å": {"Mn–O": 1.69, "Rb–O": 2.63, "Cs–O": 2.9}, "neighbours": {"Cs": "7 O at 2.90 to 3.29 Å [1 more O at 3.99 Å]", "Rb": "4 O (2 at 2.63 and 2 at 2.91 Å) [RbO₄, all to one side, with angles of 83, 87 and 160°]", "Mn": "4 O (2 at 1.69 and 2 at 1.70 Å) [MnO₄ tetrahedron]", "O1": "1 Mn at 1.70 Å, 1 Rb at 2.63 Å and 4 Cs (2 at 3.07 and 2 at 3.26 Å)", "O2": "1 Mn at 1.69 Å, 3 Cs (1 at 2.90 and 2 at 3.29 Å) and 1 Rb at 2.91 Å"}, "shortest_distances_of_other_pairs_Å": {"Cs–Mn": 3.71, "Cs–Rb": 3.86}, "lowest_mixture_of_other_formulas": [{"formula": "Cs3MnO4", "space_group": "Pnma", "share_of_atoms": 0.667, "formation_energy_eV_per_atom": -1.795, "structure_is_by_analogy": true}, {"formula": "Rb3MnO4", "space_group": "Pnma", "share_of_atoms": 0.333, "formation_energy_eV_per_atom": -1.792, "structure_is_by_analogy": true}], "energy_above_that_mixture_meV_per_atom": 38}, "notes_on_the_results": {"notes": ["DFT reaches this structure both by itself and after a learned potential has taken the relaxation's first steps. No distortion of lower symmetry was looked for, except any that an order of spins or orbitals brings, so the crystal may be unstable against one.", "Another state ties with parallel spins, which are shown by convention.", "The lowest orders that were compared lie within 1 meV per magnetic atom of each other, so in this method the crystal would order only below about 10 K, if at all, unless other pairs of spins couple more strongly.", "The relaxed crystal is itself among the listed phases, one from OQMD.", "The magnetic order is undecided, since the lowest states are too close to rank with confidence.", "The gap depends on the order: in r²SCAN+U and on the same k-points, another state, with opposed spins and no net moment, has a gap that is 0.12 eV wider.", "Occupations of the d shells' natural orbitals, out of 1 for each spin, with U = 1.7 eV on Mn: Mn, majority 0.99 × 2, 0.49, 0.48 × 2 and minority 0.39 × 2, 0.38, 0.26 × 2.", "The electrons with a U may settle in several states, and this is the lowest that a search found in this cell.", "The band gap is direct, at a point near k = (0, 0.72, 0). Both edges of the gap belong to the majority spin. The valence bands are as high at the zone-boundary point k = (0, 1, 0), to within 0.01 eV. Here k is in the reciprocal axes of the conventional cell."]}, "run_times": {"relaxation_and_ground_state": ["The learned potential PET-OMat, first guess at the structure, which DFT may not use (8 atoms): 14 s on 4 vCPUs (AMD EPYC).", "r²SCAN+U single point, 17 runs: from 5 s (8 atoms, 45 k-points, light settings) to 37 s (16 atoms, 96 k-points, spin-polarised) on 4 vCPUs, summing to 4.7 min.", "r²SCAN+U search for the lowest filling of the orbitals, 3 runs (8 atoms, 16 k-points, spin-polarised, light settings): 5 to 10 s each on 4 vCPUs (AMD EPYC), summing to 24 s.", "r²SCAN+U relaxation, 2 runs (8 atoms, spin-polarised): 21 s (4×4×4 k-mesh, 6 steps) and 29 s (45 k-points, 5 steps) on 4 vCPUs.", "r²SCAN+U single point with band energies, 2 runs (8 atoms, 192 k-points, spin-polarised): 21 s (bands at 37 k-points) and 56 s (bands at 71 k-points) on 4 vCPUs (AMD EPYC).", "Together these used 30 vCPU-minutes."]}}